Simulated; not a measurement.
{"formula": "La4Zn3Si", "space_group": "P4/mmm", "property": "orbital make-up of the electronic states", "method": {"name": "r²SCAN, with Löwdin's projections of the states", "program": "our DFT code", "known_error": "In our tests on 61 crystals, our DFT code and VASP agreed within 0.05 eV on a centre and 1 point on a share nine times in ten, but another choice of orbitals often changes a share by 10 to 60% of itself, and typically moves a centre by 0.1 eV, or by 0.3 for an early metal's d and 0.7 for a metal's p."}, "notes": ["Our DFT code projects the states on free atoms' orbitals, made orthogonal by Löwdin's method, and our own script averages over energy, so counts and shares are approximate.", "A shell's centre is the mean energy of the middle 80% of its filled states, over all its element's atoms, and its marks are the means around their 10% and 90% points. Its count includes its share of the bonds, so a formally empty shell has one too.", "In our tests against measurement (in arXiv:1505.05245 and arXiv:2007.11150), r²SCAN put the d states of Zn and Cd 1.6 to 3.2 eV too high.", "Energies are from the Fermi level, and states are counted down to −12 eV, or −17 for La 5d, Zn 3d and Si 3p. A shell may have gaps between its marks, so its centre is a mean and needn't be a level. Weight in a distant band can pull a mark far out, and the centre too.", "Densities of states are of both spins, and are converged to about 5%, except beside narrow peaks and in dips. Those at the Fermi level are averaged over about 0.1 eV, so beside a steep edge they take in its tail.", "The rest of the states lies in shells that aren't named, such as most elements' outer s, or in no orbital, as between the atoms. Most metals' empty p shells aren't projected on, so their neighbours' counts and shares take in part of that weight.", "The d shell of La is wide enough to take in part of the neighbours' states, so its weight in the filled states and at the Fermi level can be too high.", "The f shell of La is empty in the free atom, so its count is mixed in from other states, and its weight in the filled states and at the Fermi level depends much on the projection."], "structure": {"cell": {"a": 3.82, "c": 14.486}, "sites": [["La", "2g", 0, 0, 0.1256], ["La", "2g", 0, 0, 0.3895], ["Zn", "1c", 0.5, 0.5, 0], ["Zn", "2h", 0.5, 0.5, 0.2499], ["Si", "1d", 0.5, 0.5, 0.5]], "relaxed_in": "r²SCAN", "starting_structure": "a calculated one from the Alexandria database"}, "values": {"filled_shells": {"La 5d": {"electrons_per_atom": 2.5, "centre_eV": -1.73, "lower_mark_eV": -5.0, "upper_mark_eV": -0.2}, "La 4f": {"electrons_per_atom": 0.2, "centre_eV": -1.02, "lower_mark_eV": -3.8, "upper_mark_eV": -0.2}, "Zn 3d": {"electrons_per_atom": 9.9, "centre_eV": -7.19, "lower_mark_eV": -7.3, "upper_mark_eV": -7.1}, "Si 3p": {"electrons_per_atom": 2.8, "centre_eV": -1.71, "lower_mark_eV": -3.0, "upper_mark_eV": -0.4}}, "states_at_the_fermi_level_per_eV_per_atom": 0.95, "mean_states_per_eV_per_atom_in_ranges_from_the_fermi_level": {"−1.5 to 0 eV": 0.76, "−0.3 to 0 eV": 0.93, "0 to 0.3 eV": 1.01, "0 to 1.5 eV": 0.95}, "shares_at_the_fermi_level_percent": {"La 5d": 64, "La 4f": 8, "Si 3p": 7, "Zn 3d": 1, "the rest": 20}, "states_at_the_fermi_level_per_eV_per_atom_of_its_element": {"La 5d": 1.23, "La 4f": 0.15, "Zn 3d": 0.016, "Si 3p": 0.53}}, "ground_state": {"method": "r²SCAN", "program": "our DFT code", "energy_above_hull_meV_per_atom": 78, "magnetic_order": "none"}, "notes_on_the_results": {"notes": ["Within 1.5 eV of the Fermi level the density of states, per eV and atom and averaged over about 0.1 eV, is highest (1.64) at +1.30 eV. Within 1.5 eV of the Fermi level it is lowest (0.31) at +0.70 eV."]}, "run_times": {"this_property": ["Our DFT code, r²SCAN single point with density of states (8 atoms, 243 k-points, 1,445-point k-mesh for the density of states): 22 s on 16 vCPUs (Intel Xeon)."]}}